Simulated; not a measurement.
{"formula": "MnFeRu4Ga2", "space_group": "P4/mmm", "property": "plasma frequency and Fermi velocity", "method": {"name": "r²SCAN", "program": "The DFT code and BoltzTraP2 26.3.1", "known_error": "In our tests on 28 metals, its plasma frequencies missed the measured ones by 13% in the median and were mostly too high, most of all in the magnets Fe and FeSn, at 1.7 and 2.6 times the measured."}, "notes": ["BoltzTraP2 interpolated the bands from 732 irreducible k-points. The sums over the Fermi surface are at 300 K, without spin–orbit coupling, averaged over magnetic domains. The plasma frequency is Drude's, unscreened. All electrons are taken to have one mean free path λ, which isn't calculated. Correlations that make electrons heavier are left out.", "These are the figures of the magnetic order that is given, and can change much with that order.", "The remaining notes are on the crystal's structure and ground state.", "r²SCAN puts the magnetic metals Cr, Fe and Co too low in energy beside many of their compounds, so one that has been made can seem unstable, most of all where that element is among its competing phases.", "r²SCAN can give a metal moments that are too large, or that the real one lacks, and can choose the wrong order."], "values": {"plasma_frequency_eV": 2.82, "rms_fermi_velocity_1e5_m_per_s": 2.75, "resistivity_times_mean_free_path_1e-16_ohm_m2": 18.6, "lowest_plasma_frequency_eV": 2.59, "highest_plasma_frequency_eV": 2.93, "resistivity_times_mean_free_path_along_best_axis_1e-16_ohm_m2": 17.3, "resistivity_times_mean_free_path_along_worst_axis_1e-16_ohm_m2": 21.8}, "structure": {"cell": {"a": 4.213, "c": 5.953}, "sites": [["Mn", "1a", 0, 0, 0], ["Fe", "1d", 0.5, 0.5, 0.5], ["Ru", "4i", 0, 0.5, 0.2503], ["Ga", "1b", 0, 0, 0.5], ["Ga", "1c", 0.5, 0.5, 0]], "relaxed_in": "r²SCAN", "starting_structure": "a calculated one from the Open Quantum Materials Database"}, "ground_state": {"method": "r²SCAN", "program": "dft", "energy_above_hull_meV_per_atom": 1, "magnetic_order": "antiferromagnetic"}, "notes_on_the_results": {"notes": ["The plasma frequency is 2.93 eV in the ab plane and 2.59 along c, with a root mean square of 2.82. On their own k-mesh, these sums have 0.53 states per eV and atom at the Fermi level.", "The resistivity times λ is 17.3 × 10⁻¹⁶ Ω m² in the ab plane and 21.8 along c, with a harmonic mean of 18.6."]}, "run_times": {"this_property": ["r²SCAN single point with band energies, 6 runs (16 atoms, 432 k-points, spin-polarised): from 34 s (bands at 104 k-points) to 80 s (bands at 366 k-points) on 16 vCPUs (AMD EPYC), summing to 6.5 min.", "BoltzTraP2, band interpolation and Boltzmann transport, 3 runs (16 atoms, 20 bands): from 4 s (104 irreducible k-points) to 7 s (732 irreducible k-points) on 4 vCPUs (Intel Xeon), summing to 16 s.", "Together these used 1.8 vCPU-hours."]}}